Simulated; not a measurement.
{"formula": "Pd5PtIn6", "space_group": "Cmmm", "property": "Bader charges", "method": {"name": "r²SCAN, with Bader's analysis of the density", "program": "our DFT code", "known_error": "In our tests on over 100 crystals, our DFT code's and VASP's mean charges of an element differed by 0.01 e in the median, and by about 0.3 e at most, in perchlorates, where our DFT code's match a calculation with all the electrons."}, "notes": ["Sites are numbered by element in the order of the structure's list, and are given only where an element's atoms differ by 0.05 e or more.", "A Bader charge is not an oxidation state: in a salt it's usually smaller, and in an alloy it also counts how the atoms share the space.", "Our own script averages the atoms' charges, and gives any maximum of the density on a bond between two like atoms of a non-metal or metalloid to those atoms.", "Electrons between the atoms, as in an electride, count as an atom's unless the density has a maximum there.", "The values leave out spin–orbit coupling."], "structure": {"cell": {"a": 4.63, "b": 13.896, "c": 6.524}, "sites": [["Pd", "2a", 0, 0, 0], ["Pd", "4i", 0, 0.3345, 0], ["Pd", "4j", 0, 0.329, 0.5], ["Pt", "2d", 0, 0, 0.5], ["In", "4l", 0, 0.5, 0.2518], ["In", "8n", 0, 0.1662, 0.249]], "relaxed_in": "r²SCAN", "starting_structure": "a calculated one from the Alexandria database"}, "values": {"mean_charges_e": {"Pd": -0.6, "Pt": -1.06, "In": 0.67}, "charges_of_unlike_sites_e": {"Pd1": -0.56, "Pd2": -0.63, "Pd3": -0.58}, "mean_basin_volumes_Å3": {"Pd": 18.4, "Pt": 21.5, "In": 16.0}}, "ground_state": {"method": "r²SCAN", "program": "our DFT code", "energy_above_hull_meV_per_atom": 31, "magnetic_order": "none"}, "run_times": {"this_property": ["Our DFT code, r²SCAN single point with Bader charges (12 atoms, 432 k-points): 15 s on 16 vCPUs (AMD EPYC)."]}}